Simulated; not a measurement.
{"formula": "CdSb", "space_group": "Pbca", "property": "an insulator's optical gap, which is its quasiparticle gap less the exciton's binding", "method": {"name": "G₀W₀ with the Wannier–Mott model, starting from the crystal as relaxed in r²SCAN+rVV10", "program": "dft", "as_run": ["Optical gap by G₀W₀, with the Wannier–Mott model in place of the Bethe–Salpeter equation, in the DFT code, from r²SCAN's states on its structure from r²SCAN+rVV10. Spin–orbit coupling, phonons and the ions' screening are left out."], "by_quantity": ["optical gap: G₀W₀ and the Wannier–Mott model, for the lowest exciton, which may be dark or indirect; estimated for the indirect exciton, with the direct one at 0.73 eV, and with the binding by the Wannier–Mott model"], "in_general": "The lowest singlet exciton's binding energy is taken off G₀W₀'s gap from r²SCAN, which copper can make 1 eV too low. Spin–orbit coupling, phonons and the ions' screening are left out. The result missed 45 measured optical gaps above 3 eV by 0.4 eV on average, against HSE06's 0.8. It was 0.3 eV too high in d⁰ and f⁰ oxides under 5 eV, probably partly because our basis is incomplete, and averaged 0.3 too low above 5 eV. The DFT code calculates the quasiparticle levels and solves the equation. Our own scripts extrapolate both in k-points and basis, subtract the binding from the gap, and use the Wannier–Mott formula for an exciton that is too wide.", "caveats": ["No parameter was fitted to measurement, but r²SCAN is G₀W₀'s usual start here because it came nearest to measured gaps in tests, which may have included this crystal."]}, "notes": ["Optical gap by G₀W₀, with the Wannier–Mott model in place of the Bethe–Salpeter equation, in the DFT code, from r²SCAN's states on its structure from r²SCAN+rVV10. Spin–orbit coupling, phonons and the ions' screening are left out."], "structure": {"cell": {"a": 6.495, "b": 8.283, "c": 8.573}, "sites": [["Cd", "8c", 0.0457, 0.1207, 0.1334], ["Sb", "8c", 0.1398, 0.574, 0.8966]], "relaxed_in": "r²SCAN+rVV10", "starting_structure": "a measured one from the Crystallography Open Database"}, "values": {"optical_gap_by_G₀W₀_and_the_Wannier–Mott_model_in_eV": "0.48 (estimated for the indirect exciton, with the direct one at 0.73 eV, and with the binding by the Wannier–Mott model)", "energy_of_the_lowest_direct_exciton_by_G₀W₀_and_the_Wannier–Mott_model_in_eV": 0.73, "excess_of_the_least_direct_gap_over_the_band_gap_by_G₀W₀_before_the_exciton_in_eV": 0.25, "binding_energy_of_the_exciton_that_the_optical_gap_counts_in_eV": "0.0 (by the Wannier–Mott model)", "band_gap_by_G₀W₀_before_the_exciton_in_eV": 0.48, "is_found_to_have_a_dark_or_weak_lowest_exciton_with_no_bright_line_within_0.4_eV_(counted_as_no_if_its_brightness_isn't_calculated)": false}, "notes_on_the_results": {"notes": ["Band gap by G₀W₀: 0.48 eV, indirect, from a point near k = (0.43, 0, 0) to a point near k = (0.28, 0.23, 0.13). At their nearest, the two edges' k-points lie 0.25 Å⁻¹ apart. The least direct gap is 0.73 eV, at a point near k = (0.47, 0, 0). Here k is in the reciprocal axes of the conventional cell.", "The bands' curvature at r²SCAN's least direct gap suggests an exciton with a radius of 148 Å, too wide for the equation's k-meshes, so the equation wasn't tried. The Wannier–Mott model stands in, with r²SCAN's masses and an electronic permittivity of 20.39 by perturbation theory. It gives a binding energy of 0.00 eV. The exciton's brightness isn't calculated.", "Optical gap: 0.48 eV, with a numerical error of about 0.06 eV. That is an estimate of the indirect exciton's energy. Only the direct exciton is calculated, which lies at 0.73 eV, and the indirect one is taken to be bound as strongly. Light makes an indirect exciton only with a phonon, so absorption begins weakly.", "Spin–orbit coupling narrows r²SCAN's gap by 0.02 eV, which isn't included."], "on_the_method": {"caveats": ["The bands' curvature at r²SCAN's least direct gap suggests an exciton with a radius of 148 Å, too wide for the equation's k-meshes, so the equation wasn't tried. The Wannier–Mott model stands in, with r²SCAN's masses and an electronic permittivity of 20.39 by perturbation theory. It gives a binding energy of 0.00 eV.", "Optical gap: 0.48 eV, with a numerical error of about 0.06 eV. That is an estimate of the indirect exciton's energy."], "uncertainty_of_the_calculation": {"optical gap": "0.06 eV"}}}, "run_times": {"this_calculation": ["G₀W₀@r²SCAN quasiparticle energies with their ground state, 3 runs (16 atoms): from 3.9 min (8 k-points, 1,187 bands, 100 eV screening cutoff) to 27 min (16 k-points, 1,187 bands, 100 eV screening cutoff) on 16 vCPUs, summing to 46 min.", "G₀W₀@r²SCAN quasiparticle energies with their ground state, 2 runs (16 atoms, 2 k-points): 2.2 min (1,187 bands, 100 eV screening cutoff) and 4.7 min (1,291 bands, 105 eV screening cutoff) on 4 vCPUs (Intel Xeon).", "G₀W₀@r²SCAN quasiparticle energies with their ground state (16 atoms, 2 k-points, 4,555 bands, 260 eV screening cutoff): 15 min on 60 vCPUs (Intel Xeon).", "r²SCAN+rVV10 single point with band energies (16 atoms, 54 k-points, bands at 2 k-points): 39 s on 4 vCPUs (AMD EPYC).", "r²SCAN single point, 2 runs (16 atoms): 10 s (24 k-points) and 25 s (96 k-points) on 4 vCPUs (Intel Xeon).", "r²SCAN single point with band energies, 4 runs (16 atoms): from 13 s (54 k-points, bands at 29 k-points) to 32 s (96 k-points, bands at 53 k-points) on 16 vCPUs (Intel Xeon), summing to 83 s.", "r²SCAN single point with band energies, 3 runs (16 atoms): from 17 s (54 k-points, bands at 3 k-points) to 28 s (96 k-points, bands at 1 k-point) on 4 vCPUs, summing to 67 s.", "r²SCAN DFPT permittivity and Born charges with their ground state (16 atoms, 160 k-points, 2,016-point k-mesh for the field's response in a reduced basis): 9.3 min on 32 vCPUs (AMD EPYC).", "r²SCAN+SOC single point with band energies (16 atoms, 54 k-points, with a search for the band edges over many further k-points): 53 min on 16 vCPUs (AMD EPYC).", "Together these used 47 vCPU-hours."]}}